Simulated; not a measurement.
{"conductor": "Ru (hcp)", "boundary": "(11-23)[1-100] symmetric tilt boundary", "disorientation_deg": 87, "guest": "Ti", "series": ["The resistance that guests add to the (11-23)[1-100] symmetric tilt boundary of Ru (hcp)", "The resistance that Ti adds to conductors' grain boundaries"], "method": "Landauer transmission at zero bias between two semi-infinite perfect crystals, from plane-wave PAW DFT in our DFT code, in r²SCAN, PBEsol and LAK (the meta-GGA of Lebeda, Aschebrock and Kümmel), all on one structure. The junction's potential comes from a slab of 101 atoms, with about 15 Å or more of each crystal, k-points that span 38 Å or more, a Gaussian smearing of 0.1 eV and no search for lower electronic states. Each crystal's potential comes from a bulk run of its own. The plane waves fade out smoothly around 450 eV in r²SCAN, 360 eV in PBEsol and 570 eV in LAK. The conductance per area, G, is averaged over the electrons' energies at 300 K, with the atoms at rest, and is summed over 511 inequivalent k-points in r²SCAN, which the program refined. With G₁ and G₂ the perfect crystals' ballistic conductances, the specific resistance is 1/G − (1/G₁ + 1/G₂)/2, a formula that takes the arriving electrons' directions to be randomised. 1 fΩ m² is 10⁻¹⁵ Ω m². Those sizes and methods are of the cell with 3.63 guests per nm². The clean boundary has the same cutoffs, in its own repeat.", "structure_found_by": "The clean boundary is flat, ordered and at 0 K. 1,621 trials on interatomic potentials, ranked by the learned potential PET-MAD, proposed its forms. r²SCAN relaxed the best in a periodic bicrystal, whose boundaries are about 13 Å apart, and this is the lowest that ended soundly, or the simplest that ties with it. It was then set between two perfect crystals at r²SCAN's lattice, which were held at the offset of that bicrystal's grains, and r²SCAN relaxed the 19 Å between them again, in a slab with about 7 Å or more of each. At 1.21 guests per nm², a learned potential proposed the guest's sites, r²SCAN relaxed 6 of them, and the lowest sound one was taken. Each denser cell starts from that site in a smaller repeat, with no new search, so it needn't be the lowest form at its coverage, and whether it would form wasn't calculated. Every cell was relaxed as a bicrystal with guests at one of its two boundaries, whose grains could part and slide, and then between perfect crystals as the clean one was. The guests are an ordered array, and not a random one. The dilute guest had no moment over 0.1 μB, so no cell has spin.", "tests": "On 15 ordered grain boundaries in 11 conductors, 25 Å of each crystal in the slab changed the resistance by at most 0.5%. Relaxing a region about 10 Å thicker around each of those boundaries changed its resistance by at most 2%. As a second code, SIESTA with TBtrans repeated 200 of our smaller ordered boundaries in PBEsol, on the same structures and by the same formula. Of those, 95 had a guest, and 183 were drawn at random. It gave no result on 2 more. Our DFT code's whole resistance differed from SIESTA's by a median 1.3%, and by at most 20%. In seven null tests, in which the guest was the host's own atom in a shaken supercell, the resistance came within 1.5% of the clean boundary's, and our margin for a real change is twice that. Without the refined run, what the guests add in the main method moved by a median 0.2% of the clean boundary's resistance, and by at most 3%, in 51 cells of 19 cases. A null test at copper's coherent twin was then 3.6% off, so without that run the margin is 7% at a boundary that reflects under a tenth.", "lab_check": "We found no usable measurement of what a known amount of an impurity adds to a boundary's resistance. On elemental metals' clean boundaries this method missed its lab check, as in earlier studies, since real polycrystals resisted up to several times as much.", "the_dilute_site": {"about": "In r²SCAN, PBEsol and RPBE, on r²SCAN's structures, scaled to each method's lattice, at a fixed length and at 0 K. A negative energy favours the boundary over the guest's lowest site in the bulk. In 20 tests, twice the area moved such an energy by about 0.04 eV on average (3 to 6% of the mean size), and by 0.2 eV at most. The lab check above isn't of these energies.", "sort": "in place of Ru", "distance_from_the_boundary's_plane_A": 0.0, "segregation_energy_eV": {"r²SCAN": -0.82, "PBEsol": -0.86, "RPBE": -0.79}}, "by_coverage": [{"guests_per_nm2": 1.21, "guests'_spacing_along_their_rows_and_between_those_A": [9.2, 9.0], "doubts": ["Some of these results are doubtful; see the notes after them."], "results": {"r²SCAN": {"specific_resistance_fOhm_m2": 0.653, "conductance_per_fOhm_m2": 0.815, "perfect_crystal's_ballistic_conductance_per_fOhm_m2": 1.74, "percent_of_channels_reflected": 53.2, "program's_estimate_of_the_k_sum's_error_in_the_conductance_percent": 0.8}, "PBEsol": {"specific_resistance_fOhm_m2": 0.654, "conductance_per_fOhm_m2": 0.8117, "perfect_crystal's_ballistic_conductance_per_fOhm_m2": 1.73, "percent_of_channels_reflected": 53.0, "program's_estimate_of_the_k_sum's_error_in_the_conductance_percent": 0.8}, "LAK": {"specific_resistance_fOhm_m2": 0.659, "conductance_per_fOhm_m2": 0.8126, "perfect_crystal's_ballistic_conductance_per_fOhm_m2": 1.75, "percent_of_channels_reflected": 53.5, "program's_estimate_of_the_k_sum's_error_in_the_conductance_percent": 0.7}}, "clean_boundary's_specific_resistance_fOhm_m2": {"r²SCAN": 0.649, "PBEsol": 0.648, "LAK": 0.657}, "added_resistance_fOhm_m2": {"r²SCAN": 0.004, "PBEsol": 0.006, "LAK": 0.002}, "added_as_percent_of_the_clean": {"r²SCAN": 1, "PBEsol": 1, "LAK": 0}, "agreement": "The change is within our margin of 3% in every method.", "in_r²SCAN": {"guest's_neighbours_within_1.25_times_its_shortest_bonds_A": {"Ru": [2.66, 2.66, 2.68, 2.68, 2.75, 2.75, 2.84, 2.84, 2.91, 2.91, 2.93, 2.93]}, "widening_over_the_clean_boundary_A": 0.01, "grains'_slide_from_the_start_A": 0.04, "largest_change_in_a_distance_under_3.5_A_from_the_start_A": 0.02, "guest's_Bader_charge_e": 1.47}, "notes_on_the_results": {"doubts": ["In r²SCAN and PBEsol and LAK this cell or the clean one lacks the second, refined self-consistent run, so their difference is less sure.", "In the transmission's longer slab r²SCAN leaves a force of 0.12 eV/Å on a relaxed atom."]}}, {"guests_per_nm2": 3.63, "guests'_spacing_along_their_rows_and_between_those_A": [4.7, 5.9], "doubts": ["Some of these results are doubtful; see the notes after them."], "results": {"r²SCAN": {"specific_resistance_fOhm_m2": 0.652, "conductance_per_fOhm_m2": 0.8152, "perfect_crystal's_ballistic_conductance_per_fOhm_m2": 1.74, "percent_of_channels_reflected": 53.1, "program's_estimate_of_the_k_sum's_error_in_the_conductance_percent": 0.7}, "PBEsol": {"specific_resistance_fOhm_m2": 0.65, "conductance_per_fOhm_m2": 0.8142, "perfect_crystal's_ballistic_conductance_per_fOhm_m2": 1.73, "percent_of_channels_reflected": 52.9, "program's_estimate_of_the_k_sum's_error_in_the_conductance_percent": 0.8}, "LAK": {"specific_resistance_fOhm_m2": 0.664, "conductance_per_fOhm_m2": 0.8086, "perfect_crystal's_ballistic_conductance_per_fOhm_m2": 1.75, "percent_of_channels_reflected": 53.7, "program's_estimate_of_the_k_sum's_error_in_the_conductance_percent": 0.8}}, "clean_boundary's_specific_resistance_fOhm_m2": {"r²SCAN": 0.649, "PBEsol": 0.648, "LAK": 0.657}, "added_resistance_fOhm_m2": {"r²SCAN": 0.002, "PBEsol": 0.003, "LAK": 0.007}, "added_as_percent_of_the_clean": {"r²SCAN": 0, "PBEsol": 0, "LAK": 1}, "agreement": "The change is within our margin of 3% in every method.", "in_r²SCAN": {"guest's_neighbours_within_1.25_times_its_shortest_bonds_A": {"Ru": [2.61, 2.61, 2.65, 2.65, 2.76, 2.76, 2.86, 2.86, 2.9, 2.9, 2.94, 2.95]}, "widening_over_the_clean_boundary_A": 0.03, "grains'_slide_from_the_start_A": 0.17, "largest_change_in_a_distance_under_3.5_A_from_the_start_A": 0.05, "guest's_Bader_charge_e": 1.46}, "notes_on_the_results": {"doubts": ["In r²SCAN and PBEsol and LAK this cell or the clean one lacks the second, refined self-consistent run, so their difference is less sure.", "In the transmission's longer slab r²SCAN leaves a force of 0.11 eV/Å on a relaxed atom."]}}], "the_boundary": {"about": "In r²SCAN, for the clean boundary in the periodic bicrystal. A bond joins atoms within 3.24 Å. An atom is disturbed if its neighbours lie, as a root mean square, over a tenth of the shortest bond from their places in either grain.", "lattice_constants_A": [2.704, 2.704, 4.262], "energy_J_m2": 1.886, "excess_volume_A3_per_A2": 0.29, "repeat's_area_A2": 27.6, "the_boundary's_plane_is": "no mirror or glide plane", "disturbed_atoms_per_nm2": 32.7, "net_bonds_missing_per_nm2": 7.3, "shortest_distances_A": {"bicrystal": {"Ru–Ru": 2.43}, "bulk": {"Ru–Ru": 2.64}}}, "structure_at_3.63_guests_per_nm2": {"guest's_place_among_the_atoms_between_counted_from_0": 19, "repeat_in_the_plane_A": [[4.6836, 0.0, 0.0], [-2.3418, 5.8839, 0.0]], "lower_crystal": {"fills_the_heights_below_A": 3.329, "vectors_A": [[4.6836, 0.0, 0.0], [2.3418, 5.8839, 0.0], [2.3418, 0.9321, 0.9794]], "atoms_A": [["Ru", 2.167, 1.541, 5.043], ["Ru", 3.728, -0.003, 6.512]]}, "atoms_between_A": [["Ru", -0.954, 3.083, 3.578], ["Ru", -0.174, 0.608, 4.066], ["Ru", 1.386, 4.021, 4.554], ["Ru", 2.167, 1.548, 5.036], ["Ru", -0.954, 4.954, 5.527], ["Ru", -0.175, 2.481, 6.021], ["Ru", 3.727, 0.001, 6.51], ["Ru", 2.171, 3.4, 7.011], ["Ru", 1.387, 0.928, 7.49], ["Ru", -0.177, 4.344, 7.98], ["Ru", 3.725, 1.865, 8.479], ["Ru", 2.172, 5.273, 8.938], ["Ru", 1.378, 2.79, 9.433], ["Ru", 2.167, 0.314, 9.947], ["Ru", -0.963, 3.746, 10.475], ["Ru", -0.164, 1.267, 10.94], ["Ru", 1.377, 4.642, 11.357], ["Ru", 2.234, 2.148, 11.846], ["Ru", -1.065, 5.639, 12.417], ["Ti", 0.09, 3.049, 13.035], ["Ru", 1.246, 5.64, 13.654], ["Ru", 2.629, 2.149, 14.225], ["Ru", -1.197, 4.642, 14.713], ["Ru", 0.344, 1.268, 15.132], ["Ru", 1.143, 3.746, 15.596], ["Ru", 2.697, 0.314, 16.123], ["Ru", 3.486, 2.79, 16.638], ["Ru", -1.992, 5.273, 17.132], ["Ru", 1.139, 1.865, 17.592], ["Ru", 0.357, 4.344, 18.09], ["Ru", 3.477, 0.928, 18.581], ["Ru", 2.693, 3.4, 19.06], ["Ru", 1.137, 0.001, 19.561], ["Ru", 0.355, 2.481, 20.049], ["Ru", 1.134, 4.954, 20.544], ["Ru", 2.696, 1.548, 21.035], ["Ru", -1.205, 4.021, 21.517], ["Ru", 0.354, 0.609, 22.004], ["Ru", 1.134, 3.083, 22.493]], "upper_crystal": {"fills_the_heights_above_A": 22.742, "vectors_A": [[-4.6836, 0.0, 0.0], [-2.3418, -5.8839, 0.0], [-2.3418, -0.9321, 0.9794]], "atoms_A": [["Ru", 2.697, -1.546, 18.09], ["Ru", 1.135, -0.002, 19.559]]}}, "run_times": ["r²SCAN relaxation between two leads, in our DFT code (67 atoms): 12 s on one H200.", "r²SCAN relaxation of a bicrystal and its third vector, in our DFT code, 2 runs (156 atoms): 115 to 568 s each on 32 vCPUs (Intel Xeon).", "r²SCAN relaxation between two leads, in our DFT code, 2 runs (67 to 201 atoms): 123 to 558 s each on 32 vCPUs (AMD EPYC, Intel Xeon).", "r²SCAN transmission in our DFT code (303 atoms): 476 s on one H100.", "PBEsol transmission in our DFT code (303 atoms): 417 s on one H100.", "LAK transmission in our DFT code (303 atoms): 645 s on one H100.", "r²SCAN transmission in our DFT code, 2 runs (101 atoms): 678 to 1,439 s each on 32 vCPUs (AMD EPYC, AMD EPYC 9755).", "PBEsol transmission in our DFT code, 2 runs (101 atoms): 675 to 894 s each on 32 vCPUs (AMD EPYC, Intel Xeon).", "LAK transmission in our DFT code, 2 runs (101 atoms): 899 to 980 s each on 32 vCPUs (AMD EPYC).", "r²SCAN relaxation of a bicrystal and its third vector, in our DFT code, 2 runs (52 atoms): 75 to 334 s each on 16 vCPUs (Intel Xeon, Intel Xeon 6975P-C)."]}